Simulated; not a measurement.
{"pair": "Se–Pb", "atomic_numbers": [34, 82], "series": ["Short-range repulsion between Se and another atom", "Short-range repulsion between Pb and another atom"], "about": "The energy of two neutral atoms as they're pushed together, over that of the separate atoms in the same method. It sets how an ion scatters and slows in plasma etching, sputtering and implantation. Each value is that of the lowest electronic state found with the nuclei at rest. A real collision can be too fast to stay in that state, and can eject electrons, and in a solid the neighbours change the last few eV.", "method": "All-electron calculations in PySCF, spin-unrestricted, with scalar relativity (spin-free X2C), Gaussian nuclei, density fitting and no spin–orbit coupling. The basis is Dyall's uncontracted all-electron triple-zeta one, to which we added even-tempered diffuse functions, and d and f functions in its gaps. It has no counterpoise correction. Of the functionals, r²SCAN is the main one, and only ωB97M-V has a term for dispersion.", "search": "At each distance r²SCAN searched the spins and the numbers of filled σ, π, δ and φ orbitals, in the like double-zeta basis, with real orbitals and the symmetry C2v. It moved one electron at a time, tried the neighbouring distances' configurations and orbitals, and tried opposite spins on the two atoms. The other methods ranked up to twelve of its configurations within 2 eV of its lowest, in that basis. Its own lowest few and each of theirs were then run in the triple-zeta basis, where each method gives its lowest. They all start from r²SCAN's orbitals, so they can miss a state that it puts higher or lacks, as where Hartree–Fock would part the two spins further, or slide into another of the same symmetry. No solution's stability was tested, so one may be a saddle point, and too high. For each free atom, up to eight within 2 eV were run in every method. A d-block atom was also run from every high-spin filling of its s and d orbitals, and of their hybrids. Under about 100 eV, Hartree–Fock then made a like search of its own for the pair, and gives the lower of its two results. MP2 and CCSD(T) weren't run on that search's states.", "correlated_methods": "CCSD(T) is unrestricted MP2 in the triple-zeta basis, plus the difference between CCSD(T) and MP2 in the double-zeta one, without its highest empty orbitals. For the pair it's the lowest over the configurations that are lowest in r²SCAN, ωB97M-V or MP2. A run with an amplitude over 0.6 has broken down, and isn't counted, for the pair or for an atom. CCSD(T) also needs the same Hartree–Fock determinant in both bases. So under 100 eV it isn't given where a jump in the difference between their MP2 correlation energies suggests otherwise, as at about 0.2% of points. MP2 and CCSD(T) correlate the outer 36 of the 116 electrons, and are given only at distances where a gap still lies between those and the rest. In MP2 tests of four heavy pairs that freeze shallow shells, that raised the repulsion by up to 4% at 20 to 110 eV, and by up to 16% at a few eV.", "formulas": "ZBL, Kr–C and Molière aren't calculations of this pair. They're the general screened Coulomb formulas that simulators of sputtering and implantation use, with the last two on Firsov's screening length, as in SDTrimSP's manual (Mutzke et al., report IPP 2019-02).", "numerical_checks": "A sample of 89 pairs was searched again, about twice as widely. Atoms with open d shells are the hardest to search, and there is one such atom in 39 of those pairs, and two in 14. Of the sample's 1845 distances, the second search was over 0.05 eV lower at 5 (at worst by 0.08 eV, for Mg–La at 2.2 Å, or 4% of its energy of 2.11 eV), and the first at 4 (at worst by 0.12 eV, for Br–Zr at 2 Å, or 7.1% of its energy of -1.67 eV). At 24 test geometries of 12 pairs, a much finer grid, exact integrals on the same density, and dropping fewer nearly dependent functions each moved r²SCAN's repulsion by at most 0.004 eV, and at most 0.7%.", "lab_check": "This sort of pair hasn't been checked against measurements, which we have only for pairs of noble gases. Pairs of noble gases missed our check against 26 curves of 14 pairs, which were fitted to the scattering of fast beams between 1954 and 1974, and mostly come from one review (Leonas, Sov. Phys. Usp. 15, 266 (1973)). At the middles of those curves, from 0.4 to 78 eV, r²SCAN's closest approach is off by a mean 5.4% (the mark was 5%, the signed mean is +3.7% and the worst 13%), CCSD(T)'s by 5.4% and the ZBL formula's by 9.7%. In its changes between pairs, of a mean 0.61 Å, r²SCAN is off by 21% (the mark was a third), with the right sign in 219 of the 222 over 0.1 Å.", "doubts": ["All the methods lack spin–orbit coupling, which is strong in Pb. In rough tests of six pairs with W, Pt, Pb or Bi (smeared r²SCAN without spin, in the double-zeta basis), it raised the repulsion by 8 to 48% at 2 to 5 eV, and moved it by up to 5% near 35 eV, and by at most 0.6% over 200 eV. So the last few eV are probably too low, and the free atom's spin needn't be the real one's."], "free_atoms_in_r²SCAN": {"Se": {"spin": 2, "highest_filled_level_eV": -5.98}, "Pb": {"spin": 2, "highest_filled_level_eV": -4.2}}, "energies_eV": [{"distance_Å": 0.35, "r²SCAN": 9566.6, "LDA": 9542.5, "PBE0": 9560.5, "ωB97M-V": 9565.4, "Hartree–Fock": 9579.3, "ZBL": 10369.4, "Kr–C": 9293.8, "Molière": 10620.7}, {"distance_Å": 0.4, "r²SCAN": 6613.2, "LDA": 6593.1, "PBE0": 6608.7, "ωB97M-V": 6612.9, "Hartree–Fock": 6625.1, "ZBL": 7133.2, "Kr–C": 6330.5, "Molière": 7568.0}, {"distance_Å": 0.45, "r²SCAN": 4670.3, "LDA": 4653.2, "PBE0": 4666.7, "ωB97M-V": 4670.4, "Hartree–Fock": 4681.4, "ZBL": 5046.3, "Kr–C": 4429.4, "Molière": 5506.0}, {"distance_Å": 0.5, "r²SCAN": 3328.0, "LDA": 3314.0, "PBE0": 3324.9, "ωB97M-V": 3327.9, "Hartree–Fock": 3335.1, "ZBL": 3651.6, "Kr–C": 3168.8, "Molière": 4067.6}, {"distance_Å": 0.6, "r²SCAN": 1786.5, "LDA": 1776.7, "PBE0": 1784.7, "ωB97M-V": 1786.7, "Hartree–Fock": 1791.3, "ZBL": 2015.4, "Kr–C": 1709.7, "Molière": 2293.4}, {"distance_Å": 0.7, "r²SCAN": 1038.0, "LDA": 1030.0, "PBE0": 1036.7, "ωB97M-V": 1038.0, "Hartree–Fock": 1043.6, "MP2": 1036.6, "CCSD(T)": 1037.9, "ZBL": 1172.6, "Kr–C": 972.8, "Molière": 1332.9}, {"distance_Å": 0.8, "r²SCAN": 629.0, "LDA": 622.5, "PBE0": 628.2, "ωB97M-V": 629.2, "Hartree–Fock": 634.7, "MP2": 627.9, "CCSD(T)": 629.2, "ZBL": 709.6, "Kr–C": 575.0, "Molière": 791.4}, {"distance_Å": 0.9, "r²SCAN": 386.5, "LDA": 381.2, "PBE0": 386.0, "ωB97M-V": 386.8, "Hartree–Fock": 391.5, "MP2": 385.4, "CCSD(T)": 386.6, "ZBL": 443.1, "Kr–C": 349.3, "Molière": 477.4}, {"distance_Å": 1.0, "r²SCAN": 240.4, "LDA": 236.1, "PBE0": 240.0, "ωB97M-V": 240.6, "Hartree–Fock": 244.5, "MP2": 239.3, "CCSD(T)": 240.3, "ZBL": 284.0, "Kr–C": 216.5, "Molière": 291.6}, {"distance_Å": 1.1, "r²SCAN": 152.0, "LDA": 148.4, "PBE0": 151.7, "ωB97M-V": 152.1, "Hartree–Fock": 155.5, "MP2": 150.9, "CCSD(T)": 151.8, "ZBL": 186.2, "Kr–C": 136.3, "Molière": 180.0}, {"distance_Å": 1.2, "r²SCAN": 97.46, "LDA": 94.43, "PBE0": 97.29, "ωB97M-V": 97.57, "Hartree–Fock": 100.7, "MP2": 96.45, "CCSD(T)": 97.31, "ZBL": 124.7, "Kr–C": 86.75, "Molière": 112.0}, {"distance_Å": 1.3, "r²SCAN": 62.9, "LDA": 60.25, "PBE0": 62.78, "ωB97M-V": 62.98, "Hartree–Fock": 66.0, "MP2": 61.99, "CCSD(T)": 62.8, "ZBL": 85.03, "Kr–C": 55.72, "Molière": 70.15}, {"distance_Å": 1.4, "r²SCAN": 40.34, "LDA": 37.99, "PBE0": 40.26, "ωB97M-V": 40.41, "Hartree–Fock": 43.32, "MP2": 39.55, "CCSD(T)": 40.3, "ZBL": 58.99, "Kr–C": 36.05, "Molière": 44.21}, {"distance_Å": 1.5, "r²SCAN": 25.28, "LDA": 23.17, "PBE0": 25.22, "ωB97M-V": 25.33, "Hartree–Fock": 28.13, "MP2": 24.6, "CCSD(T)": 25.28, "ZBL": 41.56, "Kr–C": 23.46, "Molière": 28.01}, {"distance_Å": 1.6, "r²SCAN": 15.08, "LDA": 13.18, "PBE0": 15.04, "ωB97M-V": 15.13, "Hartree–Fock": 17.8, "MP2": 14.49, "CCSD(T)": 15.11, "ZBL": 29.69, "Kr–C": 15.35, "Molière": 17.82}, {"distance_Å": 1.8, "r²SCAN": 3.408, "LDA": 1.845, "PBE0": 3.407, "ωB97M-V": 3.485, "Hartree–Fock": 5.923, "MP2": 3.008, "CCSD(T)": 3.492, "ZBL": 15.7, "Kr–C": 6.647, "Molière": 7.299}, {"distance_Å": 2.0, "r²SCAN": -1.824, "LDA": -3.168, "PBE0": -1.791, "ωB97M-V": -1.685, "Hartree–Fock": 0.582, "MP2": -2.07, "CCSD(T)": -1.706, "ZBL": 8.634, "Kr–C": 2.916, "Molière": 3.026}, {"distance_Å": 2.2, "r²SCAN": -3.884, "LDA": -5.099, "PBE0": -3.818, "ωB97M-V": -3.656, "Hartree–Fock": -1.483, "MP2": -4.015, "CCSD(T)": -3.746, "ZBL": 4.89, "Kr–C": 1.293, "Molière": 1.268}], "closest_approach": {"about": "The turning point of a head-on collision with that energy in the centre-of-mass frame, by interpolating each method's energies.", "values": [{"energy_eV": 1, "distance_Å": {"r²SCAN": 1.872, "LDA": 1.824, "PBE0": 1.872, "ωB97M-V": 1.875, "Hartree–Fock": 1.975, "MP2": 1.86, "CCSD(T)": 1.875, "ZBL": 2.797, "Kr–C": 2.264, "Molière": 2.255}, "formulas'_errors_in_%_of_r²SCAN's_distance": {"ZBL": 49.5, "Kr–C": 20.9, "Molière": 20.5}, "of_the_methods_but_Hartree–Fock": {"spread_in_%_of_r²SCAN's_distance": 2.7, "against_ZBL": "all stop the atoms closer together"}}, {"energy_eV": 3, "distance_Å": {"r²SCAN": 1.811, "LDA": 1.77, "PBE0": 1.811, "ωB97M-V": 1.813, "Hartree–Fock": 1.887, "MP2": 1.8, "CCSD(T)": 1.813, "ZBL": 2.379, "Kr–C": 1.993, "Molière": 2.002}, "formulas'_errors_in_%_of_r²SCAN's_distance": {"ZBL": 31.3, "Kr–C": 10.1, "Molière": 10.5}, "of_the_methods_but_Hartree–Fock": {"spread_in_%_of_r²SCAN's_distance": 2.4, "against_ZBL": "all stop the atoms closer together"}}, {"energy_eV": 10, "distance_Å": {"r²SCAN": 1.668, "LDA": 1.642, "PBE0": 1.668, "ωB97M-V": 1.669, "Hartree–Fock": 1.712, "MP2": 1.66, "CCSD(T)": 1.669, "ZBL": 1.95, "Kr–C": 1.702, "Molière": 1.729}, "formulas'_errors_in_%_of_r²SCAN's_distance": {"ZBL": 16.9, "Kr–C": 2.0, "Molière": 3.6}, "of_the_methods_but_Hartree–Fock": {"spread_in_%_of_r²SCAN's_distance": 1.6, "against_ZBL": "all stop the atoms closer together"}}, {"energy_eV": 30, "distance_Å": {"r²SCAN": 1.464, "LDA": 1.449, "PBE0": 1.464, "ωB97M-V": 1.465, "Hartree–Fock": 1.485, "MP2": 1.459, "CCSD(T)": 1.464, "ZBL": 1.597, "Kr–C": 1.443, "Molière": 1.485}, "formulas'_errors_in_%_of_r²SCAN's_distance": {"ZBL": 9.1, "Kr–C": -1.5, "Molière": 1.4}, "of_the_methods_but_Hartree–Fock": {"spread_in_%_of_r²SCAN's_distance": 1.1, "against_ZBL": "all stop the atoms closer together"}}, {"energy_eV": 100, "distance_Å": {"r²SCAN": 1.194, "LDA": 1.187, "PBE0": 1.194, "ωB97M-V": 1.194, "Hartree–Fock": 1.202, "MP2": 1.192, "CCSD(T)": 1.194, "ZBL": 1.257, "Kr–C": 1.168, "Molière": 1.224}, "formulas'_errors_in_%_of_r²SCAN's_distance": {"ZBL": 5.3, "Kr–C": -2.2, "Molière": 2.5}, "of_the_methods_but_Hartree–Fock": {"spread_in_%_of_r²SCAN's_distance": 0.6, "against_ZBL": "all stop the atoms closer together"}}, {"energy_eV": 300, "distance_Å": {"r²SCAN": 0.953, "LDA": 0.95, "PBE0": 0.953, "ωB97M-V": 0.953, "Hartree–Fock": 0.956, "MP2": 0.952, "CCSD(T)": 0.953, "ZBL": 0.987, "Kr–C": 0.931, "Molière": 0.994}, "formulas'_errors_in_%_of_r²SCAN's_distance": {"ZBL": 3.6, "Kr–C": -2.3, "Molière": 4.3}, "of_the_methods_but_Hartree–Fock": {"spread_in_%_of_r²SCAN's_distance": 0.4, "against_ZBL": "all stop the atoms closer together"}}, {"energy_eV": 1000, "distance_Å": {"r²SCAN": 0.707, "LDA": 0.706, "PBE0": 0.707, "ωB97M-V": 0.707, "Hartree–Fock": 0.708, "MP2": 0.707, "CCSD(T)": 0.707, "ZBL": 0.731, "Kr–C": 0.695, "Molière": 0.755}, "formulas'_errors_in_%_of_r²SCAN's_distance": {"ZBL": 3.4, "Kr–C": -1.7, "Molière": 6.7}, "of_the_methods_but_Hartree–Fock": {"spread_in_%_of_r²SCAN's_distance": 0.2, "against_ZBL": "all stop the atoms closer together"}}, {"energy_eV": 3000, "distance_Å": {"r²SCAN": 0.516, "LDA": 0.515, "PBE0": 0.516, "ωB97M-V": 0.516, "Hartree–Fock": 0.516, "ZBL": 0.532, "Kr–C": 0.508, "Molière": 0.552}, "formulas'_errors_in_%_of_r²SCAN's_distance": {"ZBL": 3.1, "Kr–C": -1.4, "Molière": 7.1}, "of_the_methods_but_Hartree–Fock": {"spread_in_%_of_r²SCAN's_distance": 0.1, "against_ZBL": "all stop the atoms closer together"}}]}, "momentum_transfer_cross_section": {"about": "The classical scattering integral of 1 − cos θ over the impact area, at that energy in the centre-of-mass frame, by our own quadrature. A calculated curve counts only where it's positive, so the pair's attraction is left out. The nuclear stopping is the energy that the moving atom loses to one at rest, integrated over the impact area, and so is that area times half its loss in a head-on collision. It's for the elements' mean masses, and leaves out electronic stopping.", "values": [{"energy_eV": 100, "area_Å²": {"r²SCAN": 5.15, "LDA": 5.08, "PBE0": 5.15, "ωB97M-V": 5.15, "Hartree–Fock": 5.23, "MP2": 5.13, "CCSD(T)": 5.15, "ZBL": 5.72, "Kr–C": 4.87, "Molière": 5.28}, "formulas'_errors_in_%_of_r²SCAN's_area": {"ZBL": 11.0, "Kr–C": -5.5, "Molière": 2.4}, "nuclear_stopping": {"Se on Pb": {"energy_in_the_laboratory_eV": 138, "eV_Å²": {"r²SCAN": 284.0, "ZBL": 316.0}}, "Pb on Se": {"energy_in_the_laboratory_eV": 362, "eV_Å²": {"r²SCAN": 746.0, "ZBL": 828.0}}}}, {"energy_eV": 300, "area_Å²": {"r²SCAN": 3.34, "LDA": 3.32, "PBE0": 3.34, "ωB97M-V": 3.35, "Hartree–Fock": 3.37, "MP2": 3.34, "CCSD(T)": 3.34, "ZBL": 3.59, "Kr–C": 3.18, "Molière": 3.57}, "formulas'_errors_in_%_of_r²SCAN's_area": {"ZBL": 7.5, "Kr–C": -5.0, "Molière": 6.7}, "nuclear_stopping": {"Se on Pb": {"energy_in_the_laboratory_eV": 414, "eV_Å²": {"r²SCAN": 554.0, "ZBL": 595.0}}, "Pb on Se": {"energy_in_the_laboratory_eV": 1087, "eV_Å²": {"r²SCAN": 1450.0, "ZBL": 1560.0}}}}, {"energy_eV": 1000, "area_Å²": {"r²SCAN": 1.92, "LDA": 1.91, "PBE0": 1.91, "ωB97M-V": 1.92, "Hartree–Fock": 1.92, "MP2": 1.92, "CCSD(T)": 1.92, "ZBL": 2.03, "Kr–C": 1.83, "Molière": 2.14}, "formulas'_errors_in_%_of_r²SCAN's_area": {"ZBL": 6.0, "Kr–C": -4.4, "Molière": 11.6}, "nuclear_stopping": {"Se on Pb": {"energy_in_the_laboratory_eV": 1381, "eV_Å²": {"r²SCAN": 1060.0, "ZBL": 1120.0}}, "Pb on Se": {"energy_in_the_laboratory_eV": 3624, "eV_Å²": {"r²SCAN": 2770.0, "ZBL": 2940.0}}}}, {"energy_eV": 3000, "area_Å²": {"r²SCAN": 1.05, "LDA": 1.04, "PBE0": 1.05, "ωB97M-V": 1.05, "Hartree–Fock": 1.05, "ZBL": 1.12, "Kr–C": 1.02, "Molière": 1.21}, "formulas'_errors_in_%_of_r²SCAN's_area": {"ZBL": 6.7, "Kr–C": -2.8, "Molière": 15.3}, "nuclear_stopping": {"Se on Pb": {"energy_in_the_laboratory_eV": 4143, "eV_Å²": {"r²SCAN": 1730.0, "ZBL": 1850.0}}, "Pb on Se": {"energy_in_the_laboratory_eV": 10871, "eV_Å²": {"r²SCAN": 4550.0, "ZBL": 4850.0}}}}]}, "electronic_states": {"about": "In r²SCAN. The screening is the energy as a share of the bare nuclei's repulsion. The spin is the excess of electrons with one spin over those with the other, or 2S. Where S² is well over S(S + 1), the determinant mixes several spin states, and its spin needn't be the true ground state's. Other methods' spins are given where their lowest configuration's differs. A dipole is positive if the second atom's end is. The next configuration's energy is over the lowest's, and is given only where one that was run lies within 1 eV. It has to differ in its numbers of σ, π, δ or φ electrons, or of doubly filled orbitals.", "values": [{"distance_Å": 0.35, "screening": 0.0834, "electrons": "40 σ, 48 π, 20 δ, 8 φ", "spin": 0, "S²": 0.0, "highest_filled_level_eV": -4.54, "dipole_D": -3.89, "next_configuration_eV": 0.56, "starts_tried": 20}, {"distance_Å": 0.4, "screening": 0.0659, "electrons": "41 σ, 48 π, 20 δ, 7 φ", "spin": 2, "S²": 2.0, "highest_filled_level_eV": -3.99, "dipole_D": -3.03, "spin_in_other_methods": {"Hartree–Fock": 4}, "next_configuration_eV": 0.45, "starts_tried": 29}, {"distance_Å": 0.45, "screening": 0.0523, "electrons": "42 σ, 48 π, 21 δ, 5 φ", "spin": 2, "S²": 2.18, "highest_filled_level_eV": -3.46, "dipole_D": 1.03, "spin_in_other_methods": {"Hartree–Fock": 4}, "next_configuration_eV": 0.0, "starts_tried": 30}, {"distance_Å": 0.5, "screening": 0.0414, "electrons": "42 σ, 48 π, 22 δ, 4 φ", "spin": 0, "S²": 1.02, "highest_filled_level_eV": -2.96, "dipole_D": 4.15, "spin_in_other_methods": {"LDA": 2, "PBE0": 2, "ωB97M-V": 2, "Hartree–Fock": 4}, "next_configuration_eV": 0.35, "starts_tried": 28}, {"distance_Å": 0.6, "screening": 0.0267, "electrons": "43 σ, 48 π, 21 δ, 4 φ", "spin": 2, "S²": 2.01, "highest_filled_level_eV": -2.76, "dipole_D": 1.84, "spin_in_other_methods": {"LDA": 0, "ωB97M-V": 0, "Hartree–Fock": 4}, "next_configuration_eV": 0.06, "starts_tried": 22}, {"distance_Å": 0.7, "screening": 0.0181, "electrons": "44 σ, 48 π, 20 δ, 4 φ", "spin": 0, "S²": 0.0, "highest_filled_level_eV": -2.23, "dipole_D": -3.17, "next_configuration_eV": 0.07, "starts_tried": 17}, {"distance_Å": 0.8, "screening": 0.0125, "electrons": "44 σ, 48 π, 20 δ, 4 φ", "spin": 0, "S²": 0.0, "highest_filled_level_eV": -2.5, "dipole_D": -2.27, "next_configuration_eV": 0.5, "starts_tried": 12}, {"distance_Å": 0.9, "screening": 0.00867, "electrons": "44 σ, 48 π, 20 δ, 4 φ", "spin": 0, "S²": 0.0, "highest_filled_level_eV": -2.77, "dipole_D": -1.49, "next_configuration_eV": 0.93, "starts_tried": 12}, {"distance_Å": 1.0, "screening": 0.00599, "electrons": "44 σ, 48 π, 20 δ, 4 φ", "spin": 0, "S²": 0.0, "highest_filled_level_eV": -3.09, "dipole_D": -1.15, "starts_tried": 8}, {"distance_Å": 1.1, "screening": 0.00416, "electrons": "44 σ, 48 π, 20 δ, 4 φ", "spin": 0, "S²": 0.0, "highest_filled_level_eV": -3.45, "dipole_D": -0.97, "starts_tried": 8}, {"distance_Å": 1.2, "screening": 0.00291, "electrons": "44 σ, 48 π, 20 δ, 4 φ", "spin": 0, "S²": 0.0, "highest_filled_level_eV": -3.79, "dipole_D": -0.89, "starts_tried": 12}, {"distance_Å": 1.3, "screening": 0.00204, "electrons": "44 σ, 48 π, 20 δ, 4 φ", "spin": 0, "S²": 0.0, "highest_filled_level_eV": -4.1, "dipole_D": -0.81, "starts_tried": 10}, {"distance_Å": 1.4, "screening": 0.00141, "electrons": "44 σ, 48 π, 20 δ, 4 φ", "spin": 0, "S²": 0.0, "highest_filled_level_eV": -4.41, "dipole_D": -0.7, "starts_tried": 10}, {"distance_Å": 1.5, "screening": 0.000945, "electrons": "44 σ, 48 π, 20 δ, 4 φ", "spin": 0, "S²": 0.0, "highest_filled_level_eV": -4.71, "dipole_D": -0.5, "starts_tried": 10}, {"distance_Å": 1.6, "screening": 0.000601, "electrons": "44 σ, 48 π, 20 δ, 4 φ", "spin": 0, "S²": 0.0, "highest_filled_level_eV": -5.01, "dipole_D": -0.21, "starts_tried": 10}, {"distance_Å": 1.8, "screening": 0.000153, "electrons": "44 σ, 48 π, 20 δ, 4 φ", "spin": 0, "S²": 0.0, "highest_filled_level_eV": -5.58, "dipole_D": 0.6, "starts_tried": 10}, {"distance_Å": 2.0, "screening": -9.09e-05, "electrons": "44 σ, 48 π, 20 δ, 4 φ", "spin": 0, "S²": 0.0, "highest_filled_level_eV": -6.03, "dipole_D": 1.61, "starts_tried": 9}, {"distance_Å": 2.2, "screening": -0.000213, "electrons": "44 σ, 48 π, 20 δ, 4 φ", "spin": 0, "S²": 0.0, "highest_filled_level_eV": -6.3, "dipole_D": 2.65, "starts_tried": 16}]}, "convergence_with_the_basis": [{"distance_Å": 0.5, "r²SCAN_eV": {"double_zeta": 3358.8, "triple_zeta": 3328.0, "quadruple_zeta": 3323.9}, "triple_over_quadruple_in_%": 0.1}, {"distance_Å": 1.0, "r²SCAN_eV": {"double_zeta": 242.6, "triple_zeta": 240.4, "quadruple_zeta": 239.5}, "triple_over_quadruple_in_%": 0.4}, {"distance_Å": 1.5, "r²SCAN_eV": {"double_zeta": 25.57, "triple_zeta": 25.28, "quadruple_zeta": 25.17}, "triple_over_quadruple_in_%": 0.4}, {"distance_Å": 1.8, "r²SCAN_eV": {"double_zeta": 3.477, "triple_zeta": 3.408, "quadruple_zeta": 3.373}, "triple_over_quadruple_in_%": 1.0}], "against_VASP": {"about": "How close VASP's PAW files can come. These are other runs than those above: r²SCAN without spin and with Fermi smearing of 0.3 eV, for the pair and its atoms, so that both codes treat spin and occupations alike. The values are free energies. VASP had its PBE-made files, a cubic box of 11 Å and the stated cutoff. Its error is against PySCF with all electrons, and includes those of its frozen cores, its overlapping spheres, its cutoff and its box, and that of PySCF's basis. The box's reached 3.5% in tests with Cs, at 3 eV. VASP's error is given as a percentage only where the all-electron repulsion is over 3 eV. A null is a run that didn't converge or finish, as VASP's may not where its spheres overlap far.", "values": [{"distance_Å": 1.1, "all_electrons_eV": 151.8, "VASP_eV": {"Se and Pb at 400 eV": 108.9, "Se and Pb_d at 400 eV": 131.8, "Se_sv_GW and Pb_sv_GW at 900 eV": 163.7}, "error_in_%": {"Se and Pb at 400 eV": -28.2, "Se and Pb_d at 400 eV": -13.2, "Se_sv_GW and Pb_sv_GW at 900 eV": 7.9}}, {"distance_Å": 1.2, "all_electrons_eV": 97.29, "VASP_eV": {"Se and Pb at 400 eV": 82.47, "Se and Pb_d at 400 eV": 92.55, "Se_sv_GW and Pb_sv_GW at 900 eV": 100.5}, "error_in_%": {"Se and Pb at 400 eV": -15.2, "Se and Pb_d at 400 eV": -4.9, "Se_sv_GW and Pb_sv_GW at 900 eV": 3.3}}, {"distance_Å": 1.3, "all_electrons_eV": 62.74, "VASP_eV": {"Se and Pb at 400 eV": 60.68, "Se and Pb_d at 400 eV": 63.39, "Se_sv_GW and Pb_sv_GW at 900 eV": 63.46}, "error_in_%": {"Se and Pb at 400 eV": -3.3, "Se and Pb_d at 400 eV": 1.0, "Se_sv_GW and Pb_sv_GW at 900 eV": 1.1}}, {"distance_Å": 1.4, "all_electrons_eV": 40.18, "VASP_eV": {"Se and Pb at 400 eV": 42.88, "Se and Pb_d at 400 eV": 41.76, "Se_sv_GW and Pb_sv_GW at 900 eV": 40.44}, "error_in_%": {"Se and Pb at 400 eV": 6.7, "Se and Pb_d at 400 eV": 3.9, "Se_sv_GW and Pb_sv_GW at 900 eV": 0.6}}, {"distance_Å": 1.5, "all_electrons_eV": 25.12, "VASP_eV": {"Se and Pb at 400 eV": 28.7, "Se and Pb_d at 400 eV": 26.21, "Se_sv_GW and Pb_sv_GW at 900 eV": 25.28}, "error_in_%": {"Se and Pb at 400 eV": 14.2, "Se and Pb_d at 400 eV": 4.3, "Se_sv_GW and Pb_sv_GW at 900 eV": 0.6}}, {"distance_Å": 1.6, "all_electrons_eV": 14.92, "VASP_eV": {"Se and Pb at 400 eV": 17.87, "Se and Pb_d at 400 eV": 15.43, "Se_sv_GW and Pb_sv_GW at 900 eV": 15.01}, "error_in_%": {"Se and Pb at 400 eV": 19.8, "Se and Pb_d at 400 eV": 3.4, "Se_sv_GW and Pb_sv_GW at 900 eV": 0.6}}, {"distance_Å": 1.8, "all_electrons_eV": 3.256, "VASP_eV": {"Se and Pb at 400 eV": 4.462, "Se and Pb_d at 400 eV": 3.31, "Se_sv_GW and Pb_sv_GW at 900 eV": 3.274}, "error_in_%": {"Se and Pb at 400 eV": 37.0, "Se and Pb_d at 400 eV": 1.7, "Se_sv_GW and Pb_sv_GW at 900 eV": 0.5}}, {"distance_Å": 2.0, "all_electrons_eV": -1.976, "VASP_eV": {"Se and Pb at 400 eV": -1.606, "Se and Pb_d at 400 eV": -1.98, "Se_sv_GW and Pb_sv_GW at 900 eV": -1.977}}, {"distance_Å": 2.2, "all_electrons_eV": -4.038, "VASP_eV": {"Se and Pb at 400 eV": -3.934, "Se and Pb_d at 400 eV": -4.045, "Se_sv_GW and Pb_sv_GW at 900 eV": -4.047}}, {"distance_Å": 2.4, "all_electrons_eV": -4.541, "VASP_eV": {"Se and Pb at 400 eV": -4.521, "Se and Pb_d at 400 eV": -4.549, "Se_sv_GW and Pb_sv_GW at 900 eV": -4.556}}]}, "run_times": ["a free atom's levels in PySCF, in r²SCAN and then Hartree–Fock, to choose its frozen core, 2 runs (1 atoms): 7 to 9 s each on 16 vCPUs (AMD EPYC).", "all-electron runs of a free atom in PySCF: a search of its configurations in r²SCAN, and then LDA, PBE0, ωB97M-V, Hartree–Fock, MP2 and CCSD(T), 2 runs (1 atoms): 25 to 93 s each on 16 vCPUs (AMD EPYC).", "all-electron runs of the pair at each distance in PySCF: a search of its configurations in r²SCAN, and then LDA, PBE0, ωB97M-V, Hartree–Fock, MP2 and CCSD(T) (2 atoms): 7,359 s on 32 vCPUs (Intel Xeon).", "a search of the pair's configurations, in all-electron Hartree–Fock in PySCF (2 atoms): 834 s on 32 vCPUs (AMD EPYC).", "all-electron r²SCAN single points without spin in PySCF, of the pair and its atoms (2 atoms): 218 s on 16 vCPUs (Intel Xeon)."]}